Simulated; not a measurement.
{"formula": "NaBa2TcN4", "space_group": "Pmmn", "property": "electric field gradients and quadrupole couplings", "method": {"name": "r²SCAN", "program": "dft", "known_error": "In our tests on 74 crystals, 83 quadrupole couplings of various elements lay typically 10% from the measured ones, and within 25% four times in five, though small ones can be far off."}, "notes": ["The gradients are for atoms at rest. Vzz is the tensor's principal value of largest size. A coupling is the size of eQVzz/h, for the isotope's tabulated quadrupole moment Q (Stone, IAEA, INDC(NDS)-0833, 2021). A site's number counts its element's sites in the structure's order.", "The remaining notes are on the crystal's structure and ground state.", "The gap in r²SCAN is typically 20 to 30% too narrow, by our tests."], "caution": "Some of these results are doubtful; see the notes after them.", "values": {"sites": {"Na": {"Vzz_1e21_V_per_m2": -0.82, "asymmetry": 0.84, "Vzz_axis": "along b", "isotope": "23Na", "quadrupole_coupling_size_MHz": 2.06, "highest_NQR_line_MHz": 1.14}, "Ba": {"Vzz_1e21_V_per_m2": 12.1, "asymmetry": 0.82, "isotope": "137Ba", "quadrupole_coupling_size_MHz": 68.8, "highest_NQR_line_MHz": 38.1}, "Tc": {"Vzz_1e21_V_per_m2": -5.91, "asymmetry": 0.11, "isotope": "99Tc", "quadrupole_coupling_size_MHz": 18.4, "highest_NQR_line_MHz": 3.07}, "N1": {"Vzz_1e21_V_per_m2": -1.92, "asymmetry": 0.47, "isotope": "14N", "quadrupole_coupling_size_MHz": 0.947, "highest_NQR_line_MHz": 0.82}, "N2": {"Vzz_1e21_V_per_m2": 1.48, "asymmetry": 0.55, "isotope": "14N", "quadrupole_coupling_size_MHz": 0.732, "highest_NQR_line_MHz": 0.65}}}, "structure": {"origin_choice": 2, "cell": {"a": 6.006, "b": 7.851, "c": 6.39}, "sites": [["Na", "2a", 0.25, 0.25, 0.2387], ["Ba", "4e", 0.25, 0.0019, 0.7726], ["Tc", "2b", 0.25, 0.75, 0.2087], ["N", "4e", 0.25, 0.5556, 0.3588], ["N", "4f", 0.5102, 0.25, 0.9631]], "relaxed_in": "r²SCAN", "starting_structure": "a calculated one from the Alexandria database"}, "ground_state": {"method": "r²SCAN", "program": "dft", "energy_above_hull_meV_per_atom": 0, "magnetic_order": "none"}, "notes_on_the_results": {"notes": ["Where the asymmetry is near 1, Vzz's sign and axis say little."]}, "run_times": {"this_property": ["r²SCAN single point with electric field gradients (16 atoms, 120 k-points): 36 s on 4 vCPUs (Intel Xeon)."]}}